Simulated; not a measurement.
{"formula": "Ni3Cu", "space_group": "P-6m2", "property": "electric field gradients and quadrupole couplings", "method": {"name": "r²SCAN", "program": "our DFT code", "known_error": "In our tests on 74 crystals, none a known magnet or with a U, 83 quadrupole couplings lay typically 10% from the measured ones, but small ones can be far off, and in four salts with nearly degenerate d orbitals Fe's Mössbauer splittings were mostly 1.6 to 3 times too large."}, "notes": ["The gradients are for atoms at rest. Vzz is the tensor's principal value of largest size. A coupling is the size of eQVzz/h, for the isotope's tabulated quadrupole moment Q (Stone, IAEA, INDC(NDS)-0833, 2021). A site's number counts its element's sites in the structure's order.", "The gradients are those of the magnetic state, whose order, uneven filling of the orbitals or slight distortion can give a site a gradient or an asymmetry that the structure's symmetry forbids. Where it makes a site's atoms differ, the largest is given. An NQR line leaves out the hyperfine field of that order, which would split it.", "The remaining notes are on the crystal's structure and ground state.", "r²SCAN can give a metal moments that are too large, or that the real one lacks, and can choose the wrong order."], "caution": "Some of these results are doubtful; see the notes after them.", "values": {"sites": {"Ni1": {"Vzz_1e21_V_per_m2": 0.52, "asymmetry": 0.0, "isotope": "61Ni", "quadrupole_coupling_size_MHz": 2.05, "highest_NQR_line_MHz": 1.02}, "Ni2": {"Vzz_1e21_V_per_m2": -2.63, "asymmetry": 0.0, "isotope": "61Ni", "quadrupole_coupling_size_MHz": 10.3, "highest_NQR_line_MHz": 5.15}, "Cu": {"Vzz_1e21_V_per_m2": -0.66, "asymmetry": 0.0, "Vzz_axis": "along c", "isotope": "63Cu", "quadrupole_coupling_size_MHz": 3.52, "highest_NQR_line_MHz": 1.76}}}, "structure": {"cell": {"a": 2.47, "c": 8.147}, "sites": [["Ni", "1a", 0, 0, 0], ["Ni", "2h", "1/3", "2/3", 0.2455], ["Cu", "1f", "2/3", "1/3", 0.5]], "relaxed_in": "r²SCAN", "starting_structure": "a calculated one from the Alexandria database"}, "ground_state": {"method": "r²SCAN", "program": "our DFT code", "energy_above_hull_meV_per_atom": 37, "magnetic_order": "ferromagnetic", "kind_of_order_is_decided_in_this_method": false}, "notes_on_the_results": {"notes": ["At Cu, a coarser mesh of k-points changes the gradient by 13%.", "By Löwdin's projections, Cu's d orbitals hold 9.78 electrons, and dxy + dx²−y² − (dxz + dyz)/2 − dz² is +0.02, with z along the axis of Vzz. These counts move charge from anions to cations, so they compare only between sites with like neighbours, and to about 0.03 electron. A positive imbalance makes Vzz more positive, but uneven p orbitals, which aren't counted, often outweigh it.", "The gradient at Ni1 and Ni2 is less sure than the known error says. In our repeats of gradients over 0.3 × 10²¹ V/m² that passed our other checks, our DFT code's and VASP's sizes differed by over a quarter at 17 of 48 sites of Ni and 12 of 44 of Ir, against 4% of all others.", "At Ni1 and Ni2, a coarser mesh of k-points may change the gradient by up to a quarter, or by 0.04 × 10²¹ V/m² where it is small.", "The remaining notes are on the crystal's structure and ground state.", "Another structure of this formula, one from Alexandria in space group R-3m, lies 11 meV per atom below the crystal.", "The magnetic order is undecided, since the lowest states are too close to rank with confidence."]}, "run_times": {"this_property": ["Our DFT code, r²SCAN single point with electric field gradients, 2 runs (4 atoms, spin-polarised): 46 s (10,890 k-points) and 2.3 min (28,350 k-points) on 16 vCPUs (AMD EPYC).", "Our DFT code, r²SCAN single point (4 atoms, 5,832 k-points, spin-polarised): 1.9 min on 4 vCPUs (AMD EPYC).", "Together these used 57 vCPU-minutes."]}}